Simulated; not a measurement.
{"formula": "Ca2RhAu3Ga4", "space_group": "P-4m2", "property": "optical response and colour of a metal", "method": {"name": "r²SCAN", "program": "dft", "known_error": "In our tests on 21 metals, its reflectance near 633 nm missed the measured one by 4 percentage points in the median, but by 19 to 28 in copper, TiN and AuAl₂, and in an earlier test by 38 in VN."}, "notes": ["The spectrum is that of independent particles, without local fields or spin–orbit coupling. The free electrons' damping isn't calculated, but taken as 0.1 eV. The transitions between bands are smeared by 0.1 eV, and their lifetimes, which would smooth peaks and dips, are left out.", "A reflectance is a flat surface's at normal incidence, and the colour is that of its mirror reflection in daylight. They and ε are means over polarisations. The film is free-standing and has that mean ε, and the sunlight is AM1.5G. The sphere is far smaller than the wavelength, and a value for a range is a mean over photon energy.", "r²SCAN puts the filled d bands of Au too high, so any transitions from them begin too low, in a true metal by some tenths of an eV.", "The lowest plasmon is taken as the first energy at which ε₁ rises through zero with an ε₂ under 2, or under 5 if that zero is sharp. The strongest peak of energy loss can lie far higher. Over 8 eV ε₁ often grazes zero, so the plasmon can be many eV wide, and another zero could have counted. Its energy hasn't been tested against measurement."], "values": {"unscreened_plasma_energy_of_free_electrons_eV": 4.59, "least_unscreened_plasma_energy_over_polarisations_eV": 3.07, "polarisation_of_plasmon_and_onset": "across c", "lowest_plasmon_eV": 12.09, "interband_onset_eV": null, "reflectance_percent": {"450 nm": 54, "550 nm": 66, "633 nm": 68, "650 nm": 68}, "permittivity_at_633_nm": {"ε1": -12, "ε2": 18}, "interband_ε2": {"0.5 eV": 63, "0.75 eV": 54, "1 eV": 53, "1.25 eV": 33, "1.5 eV": 26, "2 eV": 17, "3 eV": 7.9, "5 eV": 5.9}, "plasmonic_quality_−ε1/ε2_at_633_nm": 0.67, "colour_CIELAB": {"L*": 85, "a*": -1, "b*": 10, "C*": 10}, "sunlight_absorbed_by_an_opaque_piece_percent": 33, "daylight_through_a_10_nm_film_percent": 30, "width_of_hyperbolic_range_eV": 0.0, "absorption_of_a_small_sphere_in_water_um2_per_um3": {"400 to 700 nm": 23, "700 to 1350 nm": 4.2}, "mean_interband_ε2_from_800_to_2500_nm": 45}, "structure": {"cell": {"a": 4.16, "c": 11.185}, "sites": [["Ca", "2g", 0, 0.5, 0.2489], ["Rh", "1a", 0, 0, 0], ["Au", "1b", 0.5, 0.5, 0], ["Au", "2g", 0, 0.5, 0.6444], ["Ga", "1c", 0.5, 0.5, 0.5], ["Ga", "1d", 0, 0, 0.5], ["Ga", "2g", 0, 0.5, 0.8709]], "relaxed_in": "r²SCAN", "starting_structure": "a calculated one from the Alexandria database"}, "ground_state": {"method": "r²SCAN", "program": "dft", "energy_above_hull_meV_per_atom": 32, "magnetic_order": "none"}, "notes_on_the_results": {"notes": ["The free electrons' plasma energy is 4.59 eV (5.2 across c and 3.1 along c). The plasmon is given for light polarised across c, where the crystal conducts best. That polarisation's ε₁ first rises through zero at 5.60 eV, but with an ε₂ of 4.3 that is too damped to count as a plasmon. With such a loss a zero counts only if its width is under a fifth of its energy, and this one's width is 3.69 eV. The lowest zero that is sharp, or has little loss, is the plasmon at 12.09 eV.", "For light polarised across c, the ε₂ of the transitions between bands is already over 1 at 0.3 eV, the lowest energy that is looked at, so no onset is given. A clear window, in which it stays under 1 just above the plasmon, is looked for only where the plasmon lies under 5 eV.", "The absorption of a small sphere of it in water has no strong, clear peak between 0.5 and 5 eV, but rises to 75 μm² per μm³ by 5 eV. The sphere's plasmon needs ε₁ near −3.5 and a small ε₂.", "From 0.36 eV to 0.88 eV, ε₁ is negative for one polarisation and positive for another, and that is the widest of several such stretches. But to count as hyperbolic it has to be larger in size than ε₂ in both, and no such range is 0.05 eV wide. Within that stretch it comes nearest at 0.68 eV, where ε is −44 + 48i across c and 27 + 82i along c."]}, "run_times": {"this_property": ["r²SCAN single point with independent-particle optics (10 atoms, 324 k-points, 162-point k-mesh for the optics, 148 bands, k·p interpolation between the k-points): 1.8 min on 4 vCPUs (Intel Xeon)."]}}